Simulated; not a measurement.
{"formula": "Cs2NiP2S6", "space_group": "P2_1/c", "property": "band gap", "method": {"name": "HSE06, without phonons or spin–orbit coupling", "program": "dft", "known_error": "In our tests on 44 magnetic insulators of 3d metals, HSE06 missed the measured gap, mostly an edge of absorption, by 0.7 eV on average, and was usually too wide."}, "notes": ["Whether the gap is direct is judged in the zone of the magnetic cell, which is twice as large as the crystal's primitive cell and folds its bands.", "HSE06 can open a false gap in a magnetic chalcogenide, pnictide or intermetallic compound of V, Cr, Fe, Co or Ni that is really a metal, or make a real gap far too wide: in one of our tests three times the measured one.", "Excitations within a partly filled d shell can absorb light far below this gap.", "The remaining notes are on the crystal's structure and ground state.", "r²SCAN+rVV10 can choose the wrong magnetic order, or give one to a crystal that really has none."], "values": {"band_gap_eV": 3.04, "gap_type": "indirect, but nearly direct", "least_direct_gap_eV": 3.07}, "structure": {"cell": {"a": 5.913, "b": 12.642, "c": 9.361, "beta": 125.67}, "sites": [["Cs", "4e", 0.2935, 0.1722, 0.5298], ["Ni", "2a", 0, 0, 0], ["P", "4e", 0.3306, 0.539, 0.3783], ["S", "4e", 0.0196, 0.0689, 0.7619], ["S", "4e", 0.2068, 0.658, 0.4628], ["S", "4e", 0.4827, 0.0757, 0.2386]], "relaxed_in": "r²SCAN+rVV10", "starting_structure": "a measured one from the Crystallography Open Database"}, "ground_state": {"method": "r²SCAN+rVV10", "program": "dft", "energy_above_hull_meV_per_atom": 0, "band_gap_eV": 1.56, "magnetic_order": "antiferromagnetic"}, "run_times": {"this_property": ["HSE06 single point with band energies (44 atoms, 4 k-points, bands at 8 k-points, spin-polarised): 5.9 min on 32 vCPUs (Intel Xeon)."]}}